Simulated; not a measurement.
{"formula": "Gd2ZnTiO6", "space_group": "P2_1/c", "property": "relaxed structure and formation energy", "method": {"name": "r²SCAN", "program": "dft", "known_error": "On oxides and halides in our tests, it missed measured formation enthalpies by 0.07 eV per atom and volumes by 1% on average. Its competing phases and elements may have used any of our builds. Put on one zero, their energies agreed within 0.13 meV per atom in nine of ten, but about one magnetic run in fifty ended in another state."}, "notes": ["A learned potential took the relaxation's first steps, and DFT finished it. No distortion of lower symmetry was looked for, except any that an order of spins or orbitals brings, so the crystal may be unstable against one.", "The hull is built from a list of measured and predicted phases of these elements, in the same method. Most of those were relaxed by a learned potential and then loosely by DFT, which in a few left the potential's cell as it was.", "In our tests the cohesive energies of 22 transition metals missed by 0.4 eV per atom on average, and a compound carries its elements' errors in proportion.", "A label such as O1 counts that element's sites, in the structure's order.", "Our list of phases has no other structure of this formula, so none was compared.", "In a wide-gap oxide of Ti, V, Nb, Ta, Mo or W, the gap in r²SCAN is typically 0 to 15% below the measured edge of absorption, by our tests.", "r²SCAN can choose the wrong magnetic order, or give one to a crystal that really has none."], "values": {"formation_energy_eV_per_atom": -3.241, "energy_above_hull_meV_per_atom": 18, "cohesive_energy_eV_per_atom": 6.37, "band_gap_eV": 3.47, "gap_is_direct": true, "least_direct_gap_eV": 3.47, "density_g_per_cm3": 7.47, "volume_Å3_per_atom": 11.64, "magnetic_order": "antiferromagnetic", "kind_of_order_is_decided_in_this_method": true, "net_moment_μB_per_formula_unit": 0.0, "dimensions_of_bonding": 3, "is_polar": false, "nearest_neighbours_Å": {"Ti–O": 1.95, "Zn–O": 2.08, "Gd–O": 2.27}, "neighbours": {"Gd": "8 O at 2.27 to 2.74 Å [1 more O at 3.22 Å]", "Zn": "6 O (2 at 2.08, 2 at 2.11 and 2 at 2.12 Å) [ZnO₆ octahedron, angles 87 to 93°]", "Ti": "6 O (2 at 1.95, 2 at 1.96 and 2 at 1.98 Å) [TiO₆ octahedron]", "O1": "1 Ti at 1.95 Å, 1 Zn at 2.12 Å and 3 Gd (1 at 2.31, 1 at 2.55 and 1 at 2.68 Å)", "O2": "1 Ti at 1.98 Å, 1 Zn at 2.11 Å and 3 Gd (1 at 2.32, 1 at 2.52 and 1 at 2.74 Å)", "O3": "1 Ti at 1.96 Å, 1 Zn at 2.08 Å and 2 Gd at 2.27 and 2.34 Å"}, "shortest_distances_of_other_pairs_Å": {"Gd–Zn": 3.11, "Gd–Ti": 3.12, "Gd–Gd": 3.77, "Zn–Ti": 3.84}, "lowest_mixture_of_other_formulas": [{"formula": "Gd2TiO5", "space_group": "Pnma", "share_of_atoms": 0.8, "formation_energy_eV_per_atom": -3.664, "structure_is_from": "the Materials Project"}, {"formula": "ZnO", "space_group": "P6_3mc", "share_of_atoms": 0.2, "formation_energy_eV_per_atom": -1.636, "structure_is_from": "the Materials Project"}], "energy_above_that_mixture_meV_per_atom": 18}, "measured": ["Measured: band gap 3.8 eV (powder, diffuse reflectance)."], "structure": {"cell": {"a": 5.356, "b": 5.66, "c": 9.328, "beta": 124.57}, "sites": [["Gd", "4e", 0.2311, 0.0666, 0.7484], ["Zn", "2a", 0, 0, 0], ["Ti", "2d", 0.5, 0, 0.5], ["O", "4e", 0.1508, 0.1862, 0.4472], ["O", "4e", 0.2581, 0.7074, 0.4414], ["O", "4e", 0.3662, 0.0382, 0.2576]], "relaxed_in": "r²SCAN", "before_relaxation": {"source": "a calculated one from the Materials Project", "space_group": "P2_1/c", "cell": {"a": 5.399, "b": 5.73, "c": 9.389, "beta": 124.53}, "sites": [["Gd", "4e", 0.2296, 0.069, 0.7476], ["Zn", "2a", 0, 0, 0], ["Ti", "2d", 0.5, 0, 0.5], ["O", "4e", 0.1494, 0.1834, 0.4464], ["O", "4e", 0.258, 0.7077, 0.4385], ["O", "4e", 0.3707, 0.0414, 0.2579]]}}, "notes_on_the_results": {"notes": ["Through its 8 O, Gd shares faces with 1 Zn and 1 Ti, edges with 4 Gd, 2 Zn and 2 Ti, and corners with 6 Gd, 1 Zn and 1 Ti. Through its 6 O, Zn shares faces with 2 Gd, edges with 4 Gd, and corners with 2 Gd and 6 Ti. Through its 6 O, Ti shares faces with 2 Gd, edges with 4 Gd, and corners with 2 Gd and 6 Zn.", "The formation energy is relative to ferromagnetic hcp Gd, hcp Zn, ω-Ti (lower in r²SCAN than its usual form) and O₂ molecules.", "The relaxed crystal is itself among the listed phases, one from the Materials Project, and the Materials Project or the COD lists a sample in its space group.", "The band gap is direct, at the zone-boundary point k = (0.5, 0, 0). Here k is in the reciprocal axes of the conventional cell."]}, "run_times": {"relaxation_and_ground_state": ["r²SCAN single point, 10 runs (20 atoms, spin-polarised): from 12 s (36 k-points, light settings) to 3.1 min (168 k-points) on 4 vCPUs, summing to 8.0 min.", "r²SCAN single point, 11 runs (spin-polarised, light settings): from 11 s (20 atoms, 36 k-points) to 30 s (40 atoms, 24 k-points) on 16 vCPUs (AMD EPYC), summing to 3.4 min.", "r²SCAN relaxation (20 atoms, 36 k-points, spin-polarised, 5 steps): 36 s on 4 vCPUs (Intel Xeon 6975P-C).", "r²SCAN single point with band energies, 2 runs (20 atoms, 168 k-points, spin-polarised): 1.7 min (bands at 17 k-points) and 2.0 min (bands at 100 k-points) on 4 vCPUs (Intel Xeon 6975P-C).", "r²SCAN single point with band energies (20 atoms, 168 k-points, bands at 49 k-points, spin-polarised): 45 s on 16 vCPUs (AMD EPYC).", "Together these used 1.9 vCPU-hours."]}}